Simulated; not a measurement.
{"formula": "KRh2SbAs", "space_group": "I4mm", "property": "Bader charges", "method": {"name": "r²SCAN, with Bader's analysis of the density", "program": "our DFT code", "known_error": "In our tests on over 100 crystals, our DFT code's and VASP's mean charges of an element differed by 0.01 e in the median, and by about 0.3 e at most, in perchlorates, where our DFT code's match a calculation with all the electrons."}, "notes": ["A Bader charge is not an oxidation state: in a salt it's usually smaller, and in an alloy it also counts how the atoms share the space.", "Our own script averages the atoms' charges, and gives any maximum of the density on a bond between two like atoms of a non-metal or metalloid to those atoms.", "Electrons between the atoms, as in an electride, count as an atom's unless the density has a maximum there.", "The values leave out spin–orbit coupling."], "structure": {"cell": {"a": 4.074, "c": 14.08}, "sites": [["K", "2a", 0, 0, 0], ["Rh", "4b", 0, 0.5, 0.2271], ["Sb", "2a", 0, 0, 0.3414], ["As", "2a", 0, 0, 0.6356]], "relaxed_in": "r²SCAN", "starting_structure": "a calculated one from the Open Quantum Materials Database"}, "values": {"mean_charges_e": {"K": 0.79, "Rh": -0.33, "Sb": 0.08, "As": -0.2}, "mean_basin_volumes_Å3": {"K": 21.2, "Rh": 19.5, "Sb": 32.0, "As": 24.7}}, "ground_state": {"method": "r²SCAN", "program": "our DFT code", "energy_above_hull_meV_per_atom": 0, "magnetic_order": "none"}, "run_times": {"this_property": ["Our DFT code, r²SCAN single point with Bader charges (5 atoms, 800 k-points): 14 s on 4 vCPUs (AMD EPYC)."]}}